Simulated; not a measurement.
{"formula": "CsRb2AsF6", "space_group": "P2_1/c", "property": "spin–orbit splittings at the band edges", "method": {"name": "r²SCAN with spin–orbit coupling", "program": "dft", "known_error": "In our tests on 11 semiconductors with no atom heavier than tellurium, r²SCAN's split-off energies were typically 5% under the measured ones (in Carrier and Wei, arXiv:cond-mat/0403409), while its gaps are usually too narrow, and its spin splittings have had only one test against measurement (Sakano et al., arXiv:1205.3005)."}, "notes": ["The bands, and so the gap, were made self-consistent with spin–orbit coupling, with no atom moved.", "The crystal has an inversion, which with time reversal keeps every level twofold, so no band's spins are split.", "Coordinates of k are in the reciprocal axes of the conventional cell.", "The remaining notes are on the crystal's structure and ground state.", "The gap of a halide in r²SCAN is typically 25 to 35% too narrow, by our tests."], "values": {"r²SCAN_gap_without_the_coupling_eV": 4.94, "r²SCAN_gap_with_the_coupling_eV": 4.92, "valence_top_at": "zone-boundary point k = (0, 0.5, 0.5)", "conduction_bottom_at": "near k = (0.04, 0.36, 0.21)", "valence_spin_splitting_meV": 0, "valence_spin_splitting_coefficient_α_eV_Å": 0, "conduction_spin_splitting_meV": 0, "conduction_spin_splitting_coefficient_α_eV_Å": 0}, "structure": {"cell": {"a": 6.501, "b": 6.956, "c": 11.186, "beta": 124.28}, "sites": [["Cs", "2a", 0, 0, 0], ["Rb", "4e", 0.2234, 0.0479, 0.7396], ["As", "2d", 0.5, 0, 0.5], ["F", "4e", 0.2035, 0.1589, 0.4647], ["F", "4e", 0.2657, 0.7378, 0.9141], ["F", "4e", 0.4116, 0.0775, 0.2983]], "relaxed_in": "r²SCAN", "starting_structure": "a calculated one from the Alexandria database"}, "ground_state": {"method": "r²SCAN", "program": "dft", "energy_above_hull_meV_per_atom": 89, "magnetic_order": "none"}, "notes_on_the_results": {"notes": ["Without the coupling, neither edge is a threefold level that lies clear of the other bands, so no split-off energy is given."]}, "run_times": {"this_property": ["r²SCAN+SOC single point with band energies (20 atoms, 24 k-points, with a search for the band edges over many further k-points): 26 s on 16 vCPUs (Intel Xeon)."]}}